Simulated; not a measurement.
{"title": "A matched pair for the selective deposition of HfO₂: HfCpCl₃, with SiMe₃(NMe₂) as the inhibitor, on W(110) and on Si₃N₄", "precursor": "HfCpCl₃ [trichloro(cyclopentadienyl)hafnium]", "inhibitor": "SiMe₃(NMe₂) [(dimethylamino)trimethylsilane]", "co-reactant": "H₂O [water]", "series": ["Selective deposition: each precursor, after SiMe₃(NMe₂) [(dimethylamino)trimethylsilane], on two surfaces. The first is bare W(110), and the second is amorphous Si₃N₄ with 4.3 NH₂ and 4.3 NH per nm²", "Selective deposition: HfCpCl₃ [trichloro(cyclopentadienyl)hafnium], after each inhibitor, on two surfaces. The first is bare W(110), and the second is amorphous Si₃N₄ with 4.3 NH₂ and 4.3 NH per nm²"], "method": "Plane-wave PAW DFT, on periodic slabs. Learned potentials quenched any glass and proposed the poses and paths, and r²SCAN+rVV10 refined the lowest, so it gives the structures, bond lengths and charges. The other functionals' energies are single points on those structures, with hybrids only where the slab has a gap. A lower pose or path may exist, and only a few sorts of first reaction were searched. On a layer those were up to three sorts at what is left of the surface, and one attack on the inhibitor.", "known_errors": "Such calculations failed our test of whether they predict a measured selectivity. A kinetic rule, which we fixed beforehand, turned their energies into a call of growth on one surface, on the other, or with no selectivity. It was right for 22 of 50 published cases (44%), where always saying “no selectivity” is right for 25. Of the 25 selective cases it got 6 and had 3 backwards, and it called 9 of the other 25 selective. Where all the functionals agreed it was right for 19 of 38. On 24 further cases it got 11, as does that same guess. This tests the slabs, the energies and that rule together, and says nothing of any one energy's accuracy. The simpler comparisons of rates that are given here weren't tested themselves, and neither they nor the methods' agreement should be read as a forecast of whether or where a film grows. Each surface is one small, ideal patch, which is taken to stay as it is. A rate is that of the most reactive site that was found, however scarce, so a face with few such sites can seem as reactive as one with many. Steps, grain boundaries, dirt, later reactions, the precursor's decomposition in the gas and the growth of nuclei are left out, so a ratio of first steps' rates isn't a film's selectivity. This method's transition states missed our check against measurements: r²SCAN+rVV10 put 18 of 19, mostly of small molecules on silicon and metals, lower against the gas than experiments do, and was off by 0.38 eV on average (76% of their mean size, or 3.7 decades in a rate at 250 °C), and rev-vdW-DF2 by 0.30 eV (59%). A second check judged r²SCAN+rVV10's mean errors by pass marks that we fixed beforehand. Its measurements are mostly of small molecules, and its desorptions mostly of weakly bound ones, near 200 K. The 55 free-energy barriers to desorption from metals were 22% off, mostly too high, which passes, but is no better than guessing one value for all (rev-vdW-DF2 was 30% off, mostly too low, and misses). Without Au and Ag r²SCAN+rVV10's error is 32%, which would miss. The 31 on bare oxides and graphite were 18% off, which passes (rev-vdW-DF2 was 29% off, and misses). The 20 prefactors of desorption were 1.5 decades off, mostly too high, which only just passes, but is no better than guessing one value for all. The 16 free-energy barriers to a first reaction on metals were 26% off, mostly too low, which misses (rev-vdW-DF2 was 26% off, mostly too low, and misses). The 14 free-energy barriers to a layer's decomposition on metals were 51% off, mostly too high, which misses, and is no better than guessing one value for all (rev-vdW-DF2 was 50% off, and misses). The worst was four times too high, in a perfect layer that left its fragments no free site, and 3 more layers gave no value. The 10 chances that a precursor reacts at a collision were 4.2 decades off, too high in 8, which misses, and is no better than guessing one value for all (rev-vdW-DF2 was 4.0 decades off, too high in 8, and misses). About half of those references are our estimates from the dose that saturates a face, whereas the calculation is for its best site. The 12 chances that H₂ or CH₄ reacts at a collision with a metal were 1.6 decades off, too high in 12, which passes (rev-vdW-DF2 was 1.0 decades off, too high in 10, and passes). The 43 full layers' densities were 27% off, which misses. On metals the outcome was right for 42 of 43 molecules that react on heating, and 18 of 27 that leave whole, which misses. Another 5 of its slowest cases hadn't ended. No rate was checked for a precursor of Mo, Ru or Hf, on a native oxide, or for any precursor on a layer. The Si₃N₄ slab isn't in its lowest form. The values here count from the slab as it was prepared, unless they say otherwise.", "definitions": "Energies are electronic ones, in eV, with no zero-point term. A binding energy, a top and a reaction energy count from the surface and the molecule apart, and are negative where they lie lower. A reaction's top is its highest saddle, or what stands in for one, and its products may lie higher still. Its barrier is that top above the whole molecule's bound state, as it's given. No barrier was searched between that state and the gas or a path's start, so the desorption barrier is taken as the binding's size. A reaction's values are those of the site where its path was followed, and its product may lie lower at another. A table of the fastest reaction's rates takes each method's own fastest at each temperature. But on a layer each reaction's way in from the gas was followed too, and gives the top where it's the harder step. A layer's loss counts from the intact layer, with any co-reactant apart. It's that of one of the better-held molecules, so a weaker one may go sooner, and the last ones later. A method that has no value for it is given r²SCAN+rVV10's in the fates. Those and the uptakes are a freshly dosed layer's, before any co-reactant. A star marks what is bound to the surface, and ·H a molecule or ligand that has taken up a hydrogen.", "rates": {"about": "Rates are by transition-state theory, from each named method's energies on r²SCAN+rVV10's structures, with a value for each temperature. The spread is the range of the methods' logarithms. rev-vdW-DF2 and optB88-vdW are close kin, so their agreement shows little. Gases are ideal, with their translation, rigid rotation, symmetry number and spin. Calculated vibrations are r²SCAN+rVV10's harmonic ones, of the whole molecule and of the surface's light atoms that it engages. A small imaginary one counts as real, and any under 50 cm⁻¹ is raised to that. Estimated vibrations come from a rule of ours, which turns a gas's rigid motions into soft vibrations and is fitted to calculated ones, so their prefactors are only typical ones. On 919 calculated states, most of them outside that fit, it misses the free energy's thermal part by 12% on average (about 13-fold in a rate at 280 °C), and by far more with bulky ligands, so it's shifted to match a like calculated state where there is one. For a bulky precursor that is bonded or reacting on an insulator's layer, that shift instead comes from fits of ours to how tightly its structure is held, made on about 4,000 calculated states. With each face left out in turn, they miss those states' thermal part by 5% on average (about threefold in a rate at 250 °C). They're less sure in the most crowded states, and at a top that is no saddle. On a conductor's layer the same fits are used, and are less sure, since they were made on insulators. They're corrected there by half of their mean miss on the clean face, for that precursor or else for others. Every site is taken to cover 0.2 nm², to match the calculated one, to ignore its neighbours and to trap each molecule that strikes it while it's empty. Desorption follows from that by detailed balance. “At once” marks a constant over kT/h, about 10¹³ s⁻¹, where this theory fails and no spread is given. A reaction's rate is how fast an unreacted site is converted for good, if that were its only reaction. A product can fall back until its by-product leaves, or until a further step uses it up, which is assumed to take a second. Only the time that a site spends unreacted is counted, so a rate can exceed that step's. A reaction with no barrier, whose product lies below the bound molecule, is taken straight from the gas, with no wait as that molecule, so its rate is an upper limit. A layer's group that leaves as a molecule counts as lost only once it's in the gas. An H atom that splits off an arriving molecule on a metal is assumed not to return. The rate includes the wait for a molecule, so it can't exceed the collisions, and methods that all reach that limit may still differ on the barrier. Tunnelling, other conformers and a weakly bound molecule's free gliding are left out, so the spread isn't the whole error. These are single steps on an ideal face, and not rates of growth.", "celsius": [150, 250, 350], "pressures_Pa": {"precursor": 10, "inhibitor": 100, "co-reactant": 100}}, "surfaces": {"W(110)": {"is": "bare W(110)", "work_function_eV": {"r²SCAN+rVV10": 4.99}}, "Si₃N₄": {"is": "amorphous Si₃N₄ with 4.3 NH₂ and 4.3 NH per nm²", "note": "This is one patch of 1.2 nm² of one glass, whose sites differ from each other and from other patches'. Its top has tetrahedra that share an edge, which may be unusually reactive.", "slab's_band_edges_from_the_vacuum_eV": {"r²SCAN+rVV10": {"highest_filled": -4.53, "lowest_empty": -0.76}, "HSE06-D3(BJ)": {"highest_filled": -5.15, "lowest_empty": -0.75}}}}, "precursor_on_the_clean_surfaces": {"W(110)": {"cell": "1.13 nm², 64 atoms before the gas, 3×3 k-points and 510 eV", "doubts": ["Some of these results are doubtful; see the notes after them."], "whole_molecule": {"held_by": "4 bonds between its Hf and the face's W and 5 bonds between its Cl and the face's W", "shortest_distances_Å": {"its Hf to the face's W": 2.88, "its Cl to the face's W": 2.55}, "its_most_stretched_bond": "Hf–Cl, by 20%", "bader_charge_of_the_bound_molecule_e": -0.69, "binding_energy_eV": {"r²SCAN+rVV10": -3.29, "rev-vdW-DF2": -2.86, "optB88-vdW": -2.74, "spread": "0.55 eV (17%)"}, "vibrations": "calculated", "desorption": {"log10_prefactor_per_second_at_250_C": 18.3, "log10_rate_constant_per_second": {"r²SCAN+rVV10": [-19.9, -12.6, -7.7], "rev-vdW-DF2": [-14.8, -8.5, -4.2], "optB88-vdW": [-13.3, -7.2, -3.1], "spread": [6.6, 5.4, 4.6]}}}, "fastest_reaction_by_r²SCAN+rVV10_at_250_C": {"equation": "HfCpCl₃ → Hf(C₅H₅)Cl₂* + Cl*", "doubts": ["Some of these results are doubtful; see the notes after them."], "sort": "scission of its Hf–Cl bond", "bader_charge_of_the_gas's_atoms_at_its_end_e": -0.71, "vibrations": "calculated", "notes_on_the_results": {"doubts": ["No barrier was found on the path to its product, so its rate is an upper limit."]}}, "log10_rate_of_the_fastest_reaction_per_site_per_second": {"r²SCAN+rVV10": [4.1, 4.1, 4.1], "rev-vdW-DF2": [4.1, 4.1, 4.1], "optB88-vdW": [4.1, 4.1, 4.1], "spread": [0.0, 0.0, 0.0]}, "other_reactions": [{"equation": "HfCpCl₃ → C₅H₄Cl₃Hf* + H*, by C–H scission", "doubts": ["Some of these results are doubtful; see the notes after them."], "notes_on_the_results": {"doubts": ["Another proposed path, which might be lower, came to nothing in DFT."]}}], "notes_on_the_results": {"doubts": ["The bound molecule has a bond far longer than in the gas (Hf–Cl, by 20%), so it's only loosely called whole."]}}, "Si₃N₄": {"cell": "1.16 nm², 105 atoms before the gas, 1×1 k-points and 510 eV", "whole_molecule": {"held_by": "2 bonds between its Hf and the face's N and 4 hydrogen bonds between its Cl and the face's H", "shortest_distances_Å": {"its Hf to the face's N": 2.36, "its Cl to the face's H": 2.18}, "its_most_stretched_bond": "Hf–Cl, by 10%", "bader_charge_of_the_bound_molecule_e": -0.14, "binding_energy_eV": {"r²SCAN+rVV10": -1.48, "rev-vdW-DF2": -1.28, "optB88-vdW": -1.49, "HSE06-D3(BJ)": -1.71, "ωB97M-V": -1.64, "spread": "0.43 eV (29%)"}, "vibrations": "calculated", "desorption": {"log10_prefactor_per_second_at_250_C": 19.7, "log10_rate_constant_per_second": {"r²SCAN+rVV10": [3.7, 6.7, 8.8], "rev-vdW-DF2": [6.0, 8.6, 10.4], "optB88-vdW": [3.6, 6.7, 8.8], "HSE06-D3(BJ)": [1.0, 4.6, 7.0], "ωB97M-V": [1.7, 5.2, 7.5], "spread": [5.0, 4.0, 3.4]}}}, "fastest_reaction_by_r²SCAN+rVV10_at_250_C": {"equation": "N–H* + HfCpCl₃ → N–Hf(C₅H₅)Cl₂* + HCl", "sort": "exchange of its Cl with the face's N–H", "lengths_at_its_top_Å": {"N–H, parting": 1.41, "Hf–Cl, parting": 4.54, "Hf–N, forming": 2.16}, "barrier_eV": {"r²SCAN+rVV10": 0.83, "rev-vdW-DF2": 0.78, "optB88-vdW": 0.83, "HSE06-D3(BJ)": 0.83, "ωB97M-V": 0.93, "spread": "0.15 eV (18%)"}, "top_eV": {"r²SCAN+rVV10": -0.65, "rev-vdW-DF2": -0.5, "optB88-vdW": -0.66, "HSE06-D3(BJ)": -0.87, "ωB97M-V": -0.72, "spread": "0.37 eV (57%)"}, "reaction_energy_with_the_by_product_in_the_gas_eV": {"r²SCAN+rVV10": -0.22, "rev-vdW-DF2": -0.13, "optB88-vdW": -0.29, "HSE06-D3(BJ)": -0.48, "ωB97M-V": -0.42, "spread": "0.35 eV (159%)"}, "desorption_barrier_of_the_by_product_eV": {"r²SCAN+rVV10": 0.69, "rev-vdW-DF2": 0.6, "optB88-vdW": 0.63, "HSE06-D3(BJ)": 0.7, "ωB97M-V": 0.63, "spread": "0.10 eV (14%)"}, "vibrations": "calculated", "log10_prefactor_per_second_at_250_C": 12.1, "notes_on_the_results": {"doubts": ["At its path's end the HCl has given its proton to another atom, so its desorption energy includes its forming again."]}}, "log10_rate_of_the_fastest_reaction_per_site_per_second": {"r²SCAN+rVV10": [2.8, 2.4, 1.5], "rev-vdW-DF2": [2.1, 1.1, 0.3], "optB88-vdW": [3.2, 2.6, 1.6], "HSE06-D3(BJ)": [3.1, 4.0, 3.3], "ωB97M-V": [2.4, 3.1, 2.1], "spread": [1.1, 2.9, 3.0]}, "other_reactions": [{"equation": "N–H* + HfCpCl₃ → N–HfCl₃* + CpH", "r²SCAN+rVV10": {"top_eV": 0.29, "reaction_energy_with_the_by_product_in_the_gas_eV": -0.25, "the_same_with_the_product_settled_to_a_lower_form_which_the_rates_do_not_use_eV": -0.7}}]}}, "inhibitor_on_the_clean_surfaces": {"W(110)": {"cell": "1.13 nm², 64 atoms before the gas, 3×3 k-points and 510 eV", "whole_molecule": {"held_by": "1 bond between its N and the face's W", "shortest_distances_Å": {"its N to the face's W": 2.41}, "its_most_stretched_bond": "Si–N, by 6%", "bader_charge_of_the_bound_molecule_e": -0.08, "binding_energy_eV": {"r²SCAN+rVV10": -1.38, "rev-vdW-DF2": -1.11, "optB88-vdW": -1.14, "spread": "0.27 eV (20%)"}, "vibrations": "calculated", "desorption": {"log10_prefactor_per_second_at_250_C": 19.1, "log10_rate_constant_per_second": {"r²SCAN+rVV10": [3.1, 6.2, 8.3], "rev-vdW-DF2": [6.4, 8.8, 10.5], "optB88-vdW": [6.1, 8.6, 10.2], "spread": [3.3, 2.6, 2.2]}}}, "fastest_reaction_by_r²SCAN+rVV10_at_250_C": {"equation": "SiMe₃(NMe₂) → C₅H₁₄NSi* + H*, by C–H scission", "doubts": ["Some of these results are doubtful; see the notes after them."], "sort": "scission of one of its C–H bonds", "lengths_at_its_top_Å": {"C–H, parting": 1.39}, "bader_charge_of_the_gas's_atoms_at_its_end_e": -1.13, "barrier_eV": {"r²SCAN+rVV10": 0.32, "rev-vdW-DF2": 0.34, "optB88-vdW": 0.43, "spread": "0.11 eV (34%)"}, "vibrations": "calculated", "log10_prefactor_per_second_at_250_C": 12.1, "notes_on_the_results": {"doubts": ["Its reaction energy is that of a lower form of the product, to which no way was calculated."]}}, "log10_rate_of_the_fastest_reaction_per_site_per_second": {"r²SCAN+rVV10": [5.4, 5.3, 5.3], "rev-vdW-DF2": [5.4, 5.3, 4.8], "optB88-vdW": [5.4, 5.2, 4.4], "spread": [0.0, 0.1, 0.9]}, "other_reactions": [{"equation": "SiMe₃(NMe₂) → SiMe₃* + NMe₂*", "doubts": ["Some of these results are doubtful; see the notes after them."], "notes_on_the_results": {"doubts": ["No path was found.", "On its path the molecule comes near its periodic image, so the values include that contact."]}}]}, "Si₃N₄": {"cell": "1.16 nm², 105 atoms before the gas, 1×1 k-points and 510 eV", "whole_molecule": {"held_by": "1 hydrogen bond between its N and the face's H", "shortest_distances_Å": {"its N to the face's H": 2.12}, "bader_charge_of_the_bound_molecule_e": 0.01, "binding_energy_eV": {"r²SCAN+rVV10": -0.71, "rev-vdW-DF2": -0.63, "optB88-vdW": -0.85, "HSE06-D3(BJ)": -0.76, "ωB97M-V": -0.79, "spread": "0.22 eV (31%)"}, "vibrations": "calculated", "desorption": {"log10_prefactor_per_second_at_250_C": 17.7, "log10_rate_constant_per_second": {"r²SCAN+rVV10": [10.6, 12.0, 12.9], "rev-vdW-DF2": [11.5, 12.8, "at once"], "optB88-vdW": [9.0, 10.7, 11.8], "HSE06-D3(BJ)": [10.0, 11.5, 12.5], "ωB97M-V": [9.7, 11.3, 12.3], "spread": [2.5, 2.1, null]}}}, "fastest_reaction_by_r²SCAN+rVV10_at_250_C": {"equation": "N–H* + SiMe₃(NMe₂) → N–SiMe₃* + HNMe₂", "sort": "exchange of its NMe₂ with the face's N–H", "lengths_at_its_top_Å": {"N–H, parting": 1.58, "H–N, forming": 1.1, "Si–N, forming": 2.41}, "barrier_eV": {"r²SCAN+rVV10": 1.38, "rev-vdW-DF2": 1.32, "optB88-vdW": 1.37, "HSE06-D3(BJ)": 1.37, "ωB97M-V": 1.45, "spread": "0.13 eV (9%)"}, "top_eV": {"r²SCAN+rVV10": 0.67, "rev-vdW-DF2": 0.69, "optB88-vdW": 0.52, "HSE06-D3(BJ)": 0.61, "ωB97M-V": 0.66, "spread": "0.17 eV (25%)"}, "reaction_energy_with_the_by_product_in_the_gas_eV": {"r²SCAN+rVV10": -0.42, "rev-vdW-DF2": -0.34, "optB88-vdW": -0.43, "HSE06-D3(BJ)": -0.54, "ωB97M-V": -0.44, "spread": "0.20 eV (48%)"}, "desorption_barrier_of_the_by_product_eV": {"r²SCAN+rVV10": 0.5, "rev-vdW-DF2": 0.45, "optB88-vdW": 0.59, "HSE06-D3(BJ)": 0.53, "ωB97M-V": 0.55, "spread": "0.14 eV (28%)"}, "vibrations": "calculated", "log10_prefactor_per_second_at_250_C": 11.4}, "log10_rate_of_the_fastest_reaction_per_site_per_second": {"r²SCAN+rVV10": [-9.9, -8.2, -7.1], "rev-vdW-DF2": [-10.1, -8.4, -7.2], "optB88-vdW": [-8.0, -6.8, -5.9], "HSE06-D3(BJ)": [-9.2, -7.7, -6.6], "ωB97M-V": [-9.8, -8.1, -7.0], "spread": [2.1, 1.6, 1.3]}}}, "inhibitor_layers": {"W(110)": {"form": "a layer of SiC₅H₁₄N from SiMe₃(NMe₂), held by C–W and N–W bonds (SiMe₃(NMe₂) → SiC₅H₁₄N* + ½ H₂)", "molecules_in_the_cell": 3, "molecules_per_nm2": 2.0, "height_Å": 5.4, "bonds_to_the_face": {"Si–W": {"for_each_molecule": 0.3, "mean_Å": 3.18}, "C–W": {"for_each_molecule": 2.3, "mean_Å": 2.36}, "N–W": {"for_each_molecule": 1.0, "mean_Å": 2.4}}, "share_of_the_face_hidden_from_above": 0.84, "widest_opening_from_above_Å": 1.4, "widest_opening_with_one_missing_Å": 7.0, "energy_of_adding_the_first_eV": {"r²SCAN+rVV10": -1.63, "rev-vdW-DF2": -1.39, "optB88-vdW": -1.34, "spread": "0.29 eV (18%)"}, "loss_by_heat": {"equation": "C₅H₁₄NSi* → CH₂* + C₄H₁₂NSi*", "doubts": ["Only the scission of one of each molecule's Si–C bonds was searched. Its other bonds may part far sooner.", "Some of these results are doubtful; see the notes after them."], "vibrations": "calculated and estimated", "log10_rate_of_crossing_its_top_per_molecule_per_second": {"r²SCAN+rVV10": [10.7, 11.0, 11.3], "rev-vdW-DF2": [10.5, 10.9, 11.1], "optB88-vdW": [9.7, 10.2, 10.6], "spread": [1.0, 0.8, 0.7]}, "notes_on_the_results": {"doubts": ["By r²SCAN+rVV10 at 250 °C its product mostly falls back, so its rate of crossing is an upper limit on its decomposing by this path.", "In C₅H₁₄NSi* → CH₂* + C₄H₁₂NSi* nothing was followed to the gas. Its products lie where the path ended, which may be far above their lowest places. So the molecule may decompose nearly as fast as it crosses that top."]}}, "loss_by_H₂O": {"equation": "C₅H₁₄NSi* + H₂O → SiMe₃(NMe₂) + OH*", "doubts": ["Some of these results are doubtful; see the notes after them."], "reaction_energy_with_the_by_product_in_the_gas_eV": {"r²SCAN+rVV10": 0.43, "rev-vdW-DF2": 0.32, "optB88-vdW": 0.3, "spread": "0.13 eV (30%)"}, "the_same_with_the_product_settled_to_a_lower_form_which_the_rates_do_not_use_eV": {"r²SCAN+rVV10": 0.1, "rev-vdW-DF2": 0.02, "optB88-vdW": 0.02, "spread": "0.08 eV (80%)"}, "vibrations": "calculated", "log10_rate_per_molecule_per_second": {"r²SCAN+rVV10": [-1.4, -0.8, -0.4], "rev-vdW-DF2": [-1.6, -1.0, -0.5], "optB88-vdW": [-0.6, -0.1, 0.2], "spread": [1.0, 0.9, 0.7]}, "notes_on_the_results": {"doubts": ["The layer is crowded, in that its weakest molecule gains 0.3 eV less than a lone one in r²SCAN+rVV10. Any one molecule's loss can relieve that, so a fast loss may only thin the layer."]}}}, "Si₃N₄": {"no_layer": "No layer was built, since by r²SCAN+rVV10 the whole molecule leaves within a second even at 100 °C, and no reaction that was found would leave a lasting product within an hour at 1 kPa and up to 400 °C."}}, "precursor_on_a_layer_with_one_molecule_missing": {"W(110)": {"note": "These take the layer as given, though r²SCAN+rVV10 doesn't show it to stay at 150 or 250 or 350 °C.", "cell": "1.48 nm², with 126 atoms in the slab and its layer, 2×2 k-points and a cutoff of 510 eV", "not_searched": ["No further reaction was searched, since in the learned potential the precursor reacts freely with the face itself."], "whole_molecule": {"held_by": "bonding of its Hf to the face's W and bonding of its Cl to the face's W", "shortest_distances_Å": {"its Cl to the face's W": 2.55, "its Hf to the face's W": 2.87}, "height_of_its_Hf_above_the_undisturbed_layer's_highest_heavy_atom_Å": -2.4, "bader_charge_of_the_bound_molecule_e": -0.85, "binding_energy_eV": {"r²SCAN+rVV10": -3.17, "rev-vdW-DF2": -2.8, "optB88-vdW": -2.79, "spread": "0.38 eV (12%)"}, "vibrations": "estimated", "desorption": {"log10_prefactor_per_second_at_250_C": 18.7, "log10_rate_constant_per_second": {"r²SCAN+rVV10": [-17.9, -10.9, -6.2], "rev-vdW-DF2": [-13.5, -7.4, -3.2], "optB88-vdW": [-13.5, -7.3, -3.2], "spread": [4.4, 3.6, 3.0]}}}, "fastest_reaction_by_r²SCAN+rVV10_at_250_C": {"equation": "HfCpCl₃ → Hf(C₅H₅)Cl₂* + Cl*", "doubts": ["Some of these results are doubtful; see the notes after them."], "sort": "scission of its Hf–Cl bond", "vibrations": "estimated", "notes_on_the_results": {"doubts": ["No barrier was found on the path to its product, so its rate is an upper limit.", "That nothing hinders its way from the gas is the learned potential's finding alone."]}}, "log10_rate_of_the_fastest_reaction_per_site_per_second": {"r²SCAN+rVV10": [4.1, 4.1, 4.1], "rev-vdW-DF2": [4.1, 4.1, 4.1], "optB88-vdW": [4.1, 4.1, 4.1], "spread": [0.0, 0.0, 0.0]}}}, "comparison": {"about": "These are calculated steps on ideal slabs, and no forecast of whether or where a film grows, even where the methods agree. A rule that we built on such steps called 22 of 50 published cases of selective deposition rightly (44%), where always saying “no selectivity” gets 25. What follows comes from the same states as the rates above. The precursor's uptake is how often an empty site gains it for at least a second. Where the bound molecule stays that long, every collision is assumed to count, less any that a calculated saddle before that state turns back. Otherwise it's the collisions times the chance of its likeliest reaction that leaves its central atom there. It has a range where a product can fall back or carry that atom off, or where the whole molecule, if it ignored its neighbours, would fill most sites but leaves within a second, as the further step that uses that state up takes a second or no time. Where r²SCAN+rVV10 has a by-product leave within that second, its calculated exit is the further step, and gives no range. By our own criterion the inhibitor stays where a lone molecule takes the layer's form within 100 s at 100 Pa, and then can't return to the gas within a second. A form that loses an H to a metal, or an acidic one to a bare metallic nitride's N or a metal's adsorbed O (whose hop to the metal is assumed), stays instead unless it's over 0.2 eV uphill in free energy, with that H adsorbed or gone as H₂ at 0.1 Pa, and always where we lack the H's energy. The layer is then taken to be complete, unless heat removes one of its molecules, or takes one over the top of a scission on a metal (other than a β hydrogen's), within a second, which may only thin it, and the precursor then has no rate. Nor has it where a form that wouldn't last crosses such a top, or loses one of two fragments other than H, sooner than it returns to the gas. Otherwise, where no form stays the surface is taken to be clean, though a few molecules may still break there, and where only another form does, whose layer wasn't calculated, the precursor has no rate. A layer is full by our own cut-off on what a further molecule gains, and a missing molecule's site is as it was before the inhibitor came. Further bonds, cross-links and reactions of a molecule's leftover ligands are left out, and only a few sorts of loss were searched. A form that has given off a by-product is assumed not to return, though on a hydroxylated oxide it might, by taking a neighbouring OH's proton.", "the_inhibitor's_fate": {"W(110)": {"note": "These leave out a possible way of decomposing, which wasn't searched.", "r²SCAN+rVV10": ["thins or decomposes", "thins or decomposes", "thins or decomposes"], "rev-vdW-DF2": ["thins or decomposes", "thins or decomposes", "thins or decomposes"], "optB88-vdW": ["thins or decomposes", "thins or decomposes", "thins or decomposes"]}, "Si₃N₄": {"r²SCAN+rVV10": ["reacts too slowly to stay", "reacts too slowly to stay", "reacts too slowly to stay"], "rev-vdW-DF2": ["reacts too slowly to stay", "reacts too slowly to stay", "reacts too slowly to stay"], "optB88-vdW": ["reacts too slowly to stay", "reacts too slowly to stay", "reacts too slowly to stay"], "HSE06-D3(BJ)": ["reacts too slowly to stay", "reacts too slowly to stay", "reacts too slowly to stay"], "ωB97M-V": ["reacts too slowly to stay", "reacts too slowly to stay", "reacts too slowly to stay"]}}, "log10_of_the_precursor's_uptake_on_W(110)_over_that_on_Si₃N₄": {"without the inhibitor": {"r²SCAN+rVV10": [0.8, 1.7, 2.5], "rev-vdW-DF2": [2.1, 3.0, 3.7], "optB88-vdW": [0.4, 1.5, 2.4], "spread": [1.7, 1.5, 1.3]}}, "at_250_C": {"the inhibitor": "By r²SCAN+rVV10, on W(110) the inhibitor thins or decomposes, and on Si₃N₄ it reacts too slowly to stay. On W(110) heat breaks up a better-held molecule of the layer in very roughly 10^-11 s (C₅H₁₄NSi* → CH₂* + C₄H₁₂NSi*, -0.3 eV), though its fragments may rejoin. What that leaves can differ from the calculated gap. On W(110) H₂O removes a better-held molecule of the layer in about 10^1 s (C₅H₁₄NSi* + H₂O → SiMe₃(NMe₂) + OH*, +0.4 eV), which may only thin it, as it's crowded. What that leaves can differ from the calculated gap.", "without the inhibitor": "By r²SCAN+rVV10, on W(110) the precursor binds by 3.3 eV and stays, and is assumed to be taken up at every collision, which is an upper limit, as any barrier on its way in is left out. On W(110) its bound state already has a bond far longer than in the gas, and so is partly reacted. On Si₃N₄ the precursor is taken up by reacting (N–H* + HfCpCl₃ → N–Hf(C₅H₅)Cl₂* + HCl), at about 10^2 s⁻¹. Its calculated uptake is at least tenfold faster on W(110) by all 3 methods. It's over 1 s⁻¹ on both by all 3 methods."}}, "run_times": {"about": "Measured hours of all the calculations that this pair draws on, most of which other records share. A card is a GPU.", "programs": ["dft", "dft", "PET-MAD-S 1.6.0", "simple-dftd3 1.7"], "r²SCAN+rVV10": {"core_hours": 1337.32}, "rev-vdW-DF2": {"core_hours": 126.12}, "optB88-vdW": {"core_hours": 118.96}, "HSE06-D3(BJ)": {"core_hours": 7.29, "card_hours": 0.03}, "ωB97M-V": {"core_hours": 43.72, "card_hours": 0.06}, "searches, and other runs": {"core_hours": 379.24, "card_hours": 0.18}}}